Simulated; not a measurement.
{"formula": "Ba2InSbSe5", "space_group": "Cmc2_1", "property": "formation and cohesive energy", "units": {"formation energy": "eV per atom", "cohesive energy": "eV per atom"}, "notes": ["The measured volume is a single paper's, mostly at room temperature, and other papers' can differ from it by 1 or 2%.", "These energies are for 0 K, without zero-point motion, and without spin–orbit coupling unless their method names it.", "The starting structure is a measured one from the Crystallography Open Database, with 18 atoms in the primitive cell.", "A method without structure_from relaxed the crystal itself. Its time sums all of its runs on this crystal, with any search of magnetic orders. A method with structure_from starts from that ground state, whose runs its time leaves out, and so does one with relaxed_again_from, which then relaxes the crystal by its own method. Runs on elements and free atoms, which many crystals share, are mostly left out too. Machines differ, so like runs' times can differ severalfold. K-points are counted before symmetry."], "calculated": {"the local density approximation": [{"method": "LDA", "program": "our DFT code", "notes": ["Its PAW files were made for PBE, and in tests two programs' LDA formation energies typically differed by 0.01 eV per atom, and by 0.02 in oxides."], "values": {"formation energy": -1.206}, "volume_above_measured_percent": -4.7, "vCPU_hours": 0.49, "longest_run": "Our DFT code, LDA single point (18 atoms, 80 k-points): 88 s on 4 vCPUs (Intel Xeon)"}], "GGAs": [{"method": "AM05", "program": "VASP 6.6.1", "values": {"formation energy": -1.18}, "volume_above_measured_percent": 0.4}, {"method": "BLYP", "program": "our DFT code", "values": {"formation energy": -1.212}, "volume_above_measured_percent": 13.1, "vCPU_hours": 0.8, "longest_run": "Our DFT code, BLYP single point with band energies (18 atoms, 80 k-points, bands at 11 k-points): 1.9 min on 4 vCPUs (Intel Xeon)"}, {"method": "PBE", "program": "VASP 6.6.1", "values": {"formation energy": -1.193}, "volume_above_measured_percent": 4.9}, {"method": "PBE", "program": "our DFT code", "values": {"formation energy": -1.195}, "volume_above_measured_percent": 4.9, "vCPU_hours": 0.74, "longest_run": "Our DFT code, PBE single point (18 atoms, 80 k-points): 2.5 min on 4 vCPUs (Intel Xeon)"}, {"method": "PBEsol", "program": "our DFT code", "values": {"formation energy": -1.195}, "volume_above_measured_percent": -1.4, "vCPU_hours": 0.4, "longest_run": "Our DFT code, PBEsol single point (18 atoms, 80 k-points): 91 s on 4 vCPUs (Intel Xeon)"}, {"method": "PBEsol", "program": "VASP 6.6.1", "values": {"formation energy": -1.192}, "volume_above_measured_percent": -1.3}, {"method": "revPBE", "program": "our DFT code", "values": {"formation energy": -1.149}, "volume_above_measured_percent": 8.7, "vCPU_hours": 0.79, "longest_run": "Our DFT code, revPBE single point with band energies (18 atoms, 80 k-points, bands at 11 k-points): 2.6 min on 4 vCPUs (Intel Xeon)"}, {"method": "RPBE", "program": "our DFT code", "values": {"formation energy": -1.138}, "volume_above_measured_percent": 10.2, "vCPU_hours": 0.55, "longest_run": "Our DFT code, RPBE single point with band energies (18 atoms, 80 k-points, bands at 11 k-points): 1.9 min on 4 vCPUs (Intel Xeon)"}], "GGAs with dispersion forces": [{"method": "BEEF-vdW", "program": "VASP 6.6.1", "values": {"formation energy": -1.227}, "volume_above_measured_percent": 7.3}, {"method": "optB86b-vdW", "program": "VASP 6.6.1", "values": {"formation energy": -1.232}, "volume_above_measured_percent": 1.0}, {"method": "optB88-vdW", "program": "VASP 6.6.1", "values": {"formation energy": -1.258}, "volume_above_measured_percent": 3.1}, {"method": "PBE+D3", "program": "our DFT code", "values": {"formation energy": -1.219}, "volume_above_measured_percent": -0.2, "vCPU_hours": 0.59, "longest_run": "Our DFT code, PBE+D3 single point (18 atoms, 80 k-points): 2.4 min on 4 vCPUs (Intel Xeon)"}, {"method": "rev-vdW-DF2", "program": "VASP 6.6.1", "values": {"formation energy": -1.223}, "volume_above_measured_percent": 1.4}, {"method": "revPBE+D3", "program": "our DFT code", "values": {"formation energy": -1.216}, "volume_above_measured_percent": -1.3, "vCPU_hours": 0.52, "longest_run": "Our DFT code, revPBE+D3 single point (18 atoms, 80 k-points): 93 s on 4 vCPUs (Intel Xeon)"}, {"method": "rVV10", "program": "VASP 6.6.1", "values": {"formation energy": -1.204}, "volume_above_measured_percent": 5.3}, {"method": "vdW-DF-cx", "program": "VASP 6.6.1", "values": {"formation energy": -1.222}, "volume_above_measured_percent": -0.7}, {"method": "vdW-DF2", "program": "VASP 6.6.1", "values": {"formation energy": -1.245}, "volume_above_measured_percent": 13.7}, {"method": "vdW-DF3-opt2", "program": "VASP 6.6.1", "values": {"formation energy": -1.221}, "volume_above_measured_percent": 0.7}], "meta-GGAs": [{"method": "LAK", "program": "VASP 6.6.1", "values": {"formation energy": -1.353}, "volume_above_measured_percent": 8.7}, {"method": "MS2", "program": "VASP 6.6.1", "values": {"formation energy": -1.271}, "volume_above_measured_percent": 2.1}, {"method": "r²SCAN", "program": "our DFT code", "values": {"formation energy": -1.395, "cohesive energy": 3.8}, "volume_above_measured_percent": 3.5, "vCPU_hours": 0.47, "longest_run": "Our DFT code, r²SCAN single point (18 atoms, 20 k-points, spin-polarised): 61 s on 4 vCPUs (AMD EPYC)"}, {"method": "r²SCAN", "program": "VASP 6.6.1", "values": {"formation energy": -1.394, "cohesive energy": 3.8}, "volume_above_measured_percent": 3.6}, {"method": "r²SCAN", "program": "ABINIT 10.8.3", "values": {"formation energy": -1.379}, "volume_above_measured_percent": 4.2}, {"method": "r²SCAN+D3", "program": "our DFT code", "values": {"formation energy": -1.41}, "volume_above_measured_percent": 1.3, "vCPU_hours": 0.75, "longest_run": "Our DFT code, r²SCAN+D3 single point (18 atoms, 80 k-points): 3.2 min on 4 vCPUs (Intel Xeon)"}, {"method": "r²SCAN+D4", "program": "our DFT code", "values": {"formation energy": -1.397}, "volume_above_measured_percent": 2.0, "vCPU_hours": 0.63, "longest_run": "Our DFT code, r²SCAN+D4 single point (18 atoms, 80 k-points): 2.2 min on 4 vCPUs (Intel Xeon)"}, {"method": "r²SCAN+rVV10", "program": "our DFT code", "values": {"formation energy": -1.403, "cohesive energy": 4.0}, "volume_above_measured_percent": 1.2, "vCPU_hours": 0.66, "longest_run": "Our DFT code, r²SCAN+rVV10 single point with band energies (18 atoms, 20 k-points, bands at 49 k-points): 3.9 min on 4 vCPUs (AMD EPYC 7R43)"}, {"method": "SCAN", "program": "VASP 6.6.1", "values": {"formation energy": -1.349}, "volume_above_measured_percent": 3.0}, {"method": "r²SCAN+rVV10, corrected for spin–orbit coupling", "program": "our DFT code", "structure_from": "r²SCAN+rVV10", "spin_orbit_shift_from": {"formation energy": "r²SCAN+rVV10+SOC in our DFT code"}, "values": {"formation energy": -1.4}, "vCPU_hours": 0.14, "longest_run": "Our DFT code, r²SCAN+rVV10+SOC single point with band energies (18 atoms, 10 k-points, bands at 11 k-points): 32 s on 16 vCPUs (AMD EPYC)"}, {"method": "r²SCAN, corrected for spin–orbit coupling", "program": "our DFT code", "structure_from": "r²SCAN", "spin_orbit_shift_from": {"formation energy": "r²SCAN+SOC in our DFT code"}, "values": {"formation energy": -1.391}, "vCPU_hours": 0.16, "longest_run": "Our DFT code, r²SCAN+SOC single point with band energies (18 atoms, 10 k-points, bands at 11 k-points): 35 s on 16 vCPUs (AMD EPYC)"}], "hybrid functionals": [{"method": "HSE06", "program": "our DFT code", "values": {"formation energy": -1.325}, "volume_above_measured_percent": 3.1, "vCPU_hours": 1.8, "longest_run": "Our DFT code, r²SCAN single point (18 atoms, 80 k-points): 3.0 min on 4 vCPUs (Intel Xeon)"}, {"method": "HSE06", "program": "VASP 6.6.1", "values": {"formation energy": -1.327}, "volume_above_measured_percent": 2.5}, {"method": "HSE06+D3", "program": "our DFT code", "values": {"formation energy": -1.395}, "volume_above_measured_percent": -3.4, "vCPU_hours": 2.1, "longest_run": "Our DFT code, r²SCAN+rVV10 single point (18 atoms, 20 k-points, spin-polarised): 2.2 min on 4 vCPUs (AMD EPYC 7R43)"}, {"method": "HSEsol", "program": "our DFT code", "values": {"formation energy": -1.346}, "volume_above_measured_percent": -1.0, "vCPU_hours": 6.1, "longest_run": "Our DFT code, HSEsol relaxation (18 atoms, 10 k-points, 6 steps): 11 min on 16 vCPUs (Intel Xeon)"}, {"method": "PBE0", "program": "our DFT code", "values": {"formation energy": -1.346}, "volume_above_measured_percent": 2.9, "vCPU_hours": 2.9, "longest_run": "Our DFT code, PBE0 single point with band energies (18 atoms, 24 k-points, bands at 2 k-points): 3.5 min on 32 vCPUs (Intel Xeon)"}, {"method": "r²SCAN0", "program": "our DFT code", "values": {"formation energy": -1.471}, "volume_above_measured_percent": 2.6, "vCPU_hours": 1.9, "longest_run": "Our DFT code, r²SCAN single point (18 atoms, 80 k-points): 2.0 min on 4 vCPUs (Intel Xeon)"}, {"method": "r²SCANh", "program": "our DFT code", "values": {"formation energy": -1.427}, "volume_above_measured_percent": 3.2, "vCPU_hours": 1.5, "longest_run": "Our DFT code, r²SCAN single point (18 atoms, 80 k-points): 2.6 min on 4 vCPUs (Intel Xeon)"}, {"method": "HSE06, corrected for spin–orbit coupling", "program": "our DFT code", "structure_from": "HSE06", "spin_orbit_shift_from": {"formation energy": "r²SCAN+SOC in our DFT code"}, "values": {"formation energy": -1.321}, "vCPU_hours": 1.7, "longest_run": "Our DFT code, HSE06+SOC single point with band energies (18 atoms, 10 k-points, bands at 1 k-point): 5.8 min on 16 vCPUs (AMD EPYC)"}]}, "without_a_value": [{"methods": ["B3LYP in our DFT code"], "why": "It ran, and gave no value of this that we count. Its report says: Elemental Sb couldn't be calculated in B3LYP, so there is no formation energy."}, {"methods": ["r²SCAN-L in VASP"], "why": "Our set-up doesn't run it."}, {"methods": ["OFR2 in VASP"], "why": "Our set-up doesn't run it."}], "notes_on_the_results": {"notes_on_several_methods": [{"methods": ["PBE+D3", "revPBE+D3", "rVV10", "r²SCAN+D3", "r²SCAN+D4", "HSE06+D3"], "note": "Its formation energy is from bcc Ba (space group Im-3m), fcc In (space group Fm-3m, not its usual form), rhombohedral Sb (space group R-3m) and trigonal Se (space group P3_121)."}]}}